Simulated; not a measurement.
{"formula": "IrH2F6", "space_group": "P2_1/c", "property": "magnetic ordering temperature, exchange couplings and magnons", "method": {"name": "r²SCAN+rVV10 fit to collinear orders' energies, with a classical Monte Carlo", "program": "The DFT code and UppASD 6.0.2", "known_error": "On insulators in our tests, it came within a quarter of the measured ordering temperature for 8 of 17, and was mostly too high."}, "notes": ["These values belong to the calculated collinear order, which may well not be the real one, and another order would have others.", "The couplings are from the energies of collinear orders, with the relaxed crystal held. 17 runs were made, in cells of up to 36 atoms. The k-meshes have 48 to 96 points.", "The magnons are from linear spin-wave theory without anisotropy.", "The Curie–Weiss temperature is much rougher than an ordering temperature, and can have the wrong sign where couplings compete.", "A coupling's neighbours are the number of such pairs that an atom of its first site has, on average.", "With the same couplings, quantum spins S would have mean-field and Curie–Weiss temperatures (S + 1)/S times as large as these classical ones.", "The values leave out spin–orbit coupling.", "The remaining notes are on the crystal's structure and ground state.", "Without a U, the gap in r²SCAN+rVV10 of a compound with moments on an open d shell can be several times too narrow.", "The magnetic orders were compared without spin–orbit coupling, which is strong on Ir, and can change which is lowest.", "r²SCAN+rVV10 can choose the wrong magnetic order, or give one to a crystal that really has none."], "caution": "The crystal's structure or ground state is in some doubt; see the notes after the results.", "values": {"neel_temperature_K": 3.1, "mean_field_temperature_K": 4.5, "curie_weiss_temperature_K": 0.3, "model_keeps_the_order": true, "magnon_bandwidth_meV": 3.6, "fastest_magnon_speed_km_per_s": 0.92, "slowest_magnon_speed_km_per_s": 0.43, "mean_spins_with_what_they_induce_μB": {"Ir": 1.0}, "chief_couplings": [{"pair": "Ir–Ir", "distance_Å": 4.5, "neighbours": 2, "spins": "parallel", "J_meV": 0.3}, {"pair": "Ir–Ir", "distance_Å": 4.92, "neighbours": 2, "spins": "parallel", "J_meV": 0.02}, {"pair": "Ir–Ir", "distance_Å": 5.36, "neighbours": 4, "spins": "opposed", "J_meV": -0.14}, {"pair": "Ir–Ir", "distance_Å": 5.59, "neighbours": 4, "spins": "opposed", "J_meV": 0.0}, {"pair": "Ir–Ir", "distance_Å": 6.67, "neighbours": 2, "spins": "parallel", "J_meV": -0.01}]}, "structure": {"cell": {"a": 4.502, "b": 4.922, "c": 9.52, "beta": 114.36}, "sites": [["Ir", "2a", 0, 0, 0], ["H", "4e", 0.4406, 0.247, 0.9087], ["F", "4e", 0.0463, 0.6798, 0.3346], ["F", "4e", 0.2713, 0.2045, 0.4817], ["F", "4e", 0.4016, 0.6947, 0.6448]], "relaxed_in": "r²SCAN+rVV10", "starting_structure": "a calculated one from the Alexandria database"}, "ground_state": {"method": "r²SCAN+rVV10", "program": "dft", "energy_above_hull_meV_per_atom": 30, "magnetic_order": "antiferromagnetic", "kind_of_order_is_decided_in_this_method": false}, "notes_on_the_results": {"notes": ["They are fitted to E = −Σ J e·e over pairs of unit vectors, so a positive J favours parallel spins. There are 6 couplings, out to 8.7 Å, which take in those of longer bonds. Of the couplings, 1 is too small to tell from none, and taken as none. The fit has no separate term for 3 bonds within that reach, the shortest at 6.67 Å, so their couplings are either missing or taken in by others. The fit misses the energies by 0.00 meV per spin, where those energies span 1.1 meV per spin.", "All of one atom's couplings add up to: Ir +1.16 meV. In such a sum each counts as positive where it favours this order. In the model, parallel spins lie 0.54 meV per spin above this order, with the structure held.", "In the model this order is stable against every small turn, so no spiral, canting or other order lies lower.", "The remaining notes are on the crystal's structure and ground state.", "The magnetic order is undecided, since the lowest states are too close to rank with confidence.", "The gap depends on the order: in r²SCAN+rVV10 and on the same k-points, another state, with a net moment of 1.0 μB per formula unit, has a gap that is 0.15 eV narrower."]}, "run_times": {"this_property": ["r²SCAN+rVV10 single point, 17 runs (spin-polarised): from 6 s (18 atoms, 96 k-points) to 45 s (36 atoms, 54 k-points) on 16 vCPUs, summing to 6.6 min.", "UppASD, classical Heisenberg Monte Carlo temperature scan with the model's ground state and spin waves (2 spins and 14 couplings per cell, supercells of some thousands of spins): 24 s on 16 vCPUs (AMD EPYC).", "Together these used 1.9 vCPU-hours."]}}